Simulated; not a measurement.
{"formula": "ZrPt", "space_group": "Cmcm", "property": "relaxed structure and ground state", "method": {"name": "r²SCANh", "program": "dft", "in_general": "The crystal is relaxed with density functional theory in a plane-wave PAW code, using r²SCANh, a hybrid of r²SCAN with a tenth of exact exchange, with spin. DFT starts from a learned potential's guess (PET-MAD or PET-OMat) where that lies near the starting structure, and from the starting structure too where the guess goes far. A few collinear magnetic orders are tried wherever a moment survives, and the relaxation keeps the starting symmetry unless such an order lowers it. All this is at 0 K, for perfectly ordered crystals, without zero-point energy, spin–orbit coupling, a Hubbard U or long-range dispersion forces. Here r²SCAN relaxes each crystal first and searches its magnetic orders. r²SCANh then relaxes it again on a coarser k-mesh, and its energy is corrected to the usual mesh by the change that r²SCAN shows between the two. That leaves an error of about 2 meV per atom in an insulator, and up to 20 in a metal. Where both functionals give a crystal no moments and a gap of over 0.15 eV, and r²SCAN shows that the coarser mesh displaces its structure, that is corrected in the same way."}, "notes": ["r²SCANh began from r²SCAN's result, and ran on a coarser k-mesh. Its energy is corrected to the usual mesh by the change that r²SCAN shows between the two, which in a metal leaves it uncertain by 5 to 20 meV per atom."], "values": {"volume_Å3_per_atom": 19.02, "density_g_per_cm3": 12.5, "formation_energy_eV_per_atom": -1.268, "band_gap_eV": 0.0, "magnetic_order": "none"}, "structure": {"cell": {"a": 3.404, "b": 10.411, "c": 4.293}, "sites": [["Zr", "4c", 0, 0.1413, 0.25], ["Pt", "4c", 0, 0.4083, 0.25]], "relaxed_in": "r²SCANh", "starting_structure": "a calculated one from the Materials Project", "before_relaxation": {"space_group": "Cmcm", "cell": {"a": 3.433, "b": 10.407, "c": 4.282}, "sites": [["Zr", "4c", 0, 0.1413, 0.25], ["Pt", "4c", 0, 0.4077, 0.25]]}}, "notes_on_the_results": {"notes": ["Relaxed ZrPt: space group Cmcm, 4 atoms in the primitive cell, 19.02 Å³ per atom, 12.50 g/cm³", "Neighbours: Zr has 7 Pt (1 at 2.78, 4 at 2.79 and 2 at 2.96 Å) and 8 Zr (2 at 3.40, 4 at 3.55 and 2 at 3.64 Å). Pt has 7 Zr (1 at 2.78, 4 at 2.79 and 2 at 2.96 Å) and 2 Pt at 2.87 Å.", "Formation energy: −1.268 eV per atom, from ω-Zr (space group P6/mmm; r²SCANh puts this form 13 meV per atom lower than hcp Zr) and fcc Pt (space group Fm-3m, ferromagnetic in the lowest state that our search found in r²SCANh, unlike the real metal).", "Magnetism: no moments. No lower state with moments came from a search in r²SCAN, or from a start with high spins in r²SCANh.", "r²SCAN had relaxed the crystal to 19.14 Å³ per atom.", "Band gap (r²SCANh): none, so it is a metal."]}, "run_times": {"this_calculation": ["r²SCAN single point, 6 runs (4 atoms): from 3 s (315 k-points) to 11 s (3,000 k-points) on 4 vCPUs (AMD EPYC), summing to 35 s.", "r²SCAN relaxation (4 atoms, 480 k-points, 5 steps): 11 s on 4 vCPUs (AMD EPYC).", "r²SCAN relaxation (4 atoms, 3,000 k-points, 8 steps): 20 s on 16 vCPUs (AMD EPYC).", "r²SCANh single point, 3 runs (4 atoms, 315 k-points): from 31 s to 72 s (spin-polarised) on 16 vCPUs (AMD EPYC), summing to 2.8 min.", "r²SCANh relaxation (4 atoms, 315 k-points, 7 steps): 3.1 min on 16 vCPUs (AMD EPYC).", "Together these used 1.7 vCPU-hours."]}}